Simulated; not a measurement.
{"fragment": "Si3H8", "formula": "Si3H8", "covered_by": "Cl*, 14 in the cell, or 9.2 a nm²", "face": "TaSi₂(10-12)", "about": "Part of a network of reactions for the thermal atomic layer deposition of TaSi2 on itself. The slab was cut from the crystal at rev-vdW-DF2's lattice (a = 4.800, c = 6.586 Å), and is 7.6 Å thick, with its lowest 52% of atoms held and Si outermost. In rev-vdW-DF2 it had the lowest surface energy of 24 endings of 6 low-index faces that aren't polar, each in its smallest cell, at chemical potentials midway between those of the film's equilibria with its two neighbouring solids. In rev-vdW-DF2's tests of this slab with Cl, CO and an adatom, a finer k-mesh than the energies' moved an energy of adsorption by up to 0.009 eV (0.6%), a wider cell (where the site was the same) by 0.01 eV (0.7%), and more held layers by 0.06 eV (3.8%), where the percentages are of those energies' mean size.", "method": "Plane-wave PAW DFT in our DFT code. rev-vdW-DF2 made the structures and vibrations, from starts that learned potentials proposed, and r²SCAN+rVV10, optB88-vdW and RPBE are single points on those structures. optB88-vdW is close kin to rev-vdW-DF2, so their agreement shows little. RPBE has no dispersion, so it binds large fragments too weakly, to the slab and to each other. A star marks what is adsorbed. Energies are electronic, with no zero-point energy unless they say so. PET-MAD ran with D3 dispersion. The slab is Ta27Si60, with its lowest 45 atoms held, in a cell of 1.53 nm² by 27.5 Å, with a dipole correction. Its k-mesh is 2×2 shifted for structures and 3×3 shifted for energies, which are extrapolated from a Gaussian smearing of 0.2 eV. Each energy had a search for lower electronic states. rev-vdW-DF2's also tested for a magnet, and the other methods have spin only where it found one. In a bond or a structure the slab's atoms are marked (s) and the layer's (l), and z is from the slab's highest atom under the layer alone. Atoms count as bonded within 1.22 times the sum of their covalent radii plus 0.1 Å, and hollows of different stacking aren't told apart. Wavenumbers are with the slab held still, so by the reduced mass the stretch of a bond to one of its atoms is too low, by up to about half where that atom is much the lighter. The layer is held still too, so the stretch of a heavy atom's bond to one of its light atoms can be several times too low. The layer's copies are spectators, and whatever the equation names is added to them. Every structure has that same count, which stay whole on the slab but are arranged anew, and its energy is taken against the layer alone, as its own search arranged it, which needn't be the lowest way. What is added can squeeze the spectators into the rest of a small cell, which can cost more than on a wide face at this coverage. Only a metal atom that is added, bare or in a complex, may bond to spectators, and not if one of its ligands is their like. Any other bond to one counts as another species, and so as another step. Whether such a layer would form, or last at a process's temperature, isn't tested here.", "the_layer_alone_in_rev-vdW-DF2": {"copies_by_their_bonds": {"Cl to 1 Si and 1 Ta": 8, "Cl to 1 Si": 6}, "it_rebuilds_the_face": "It moves atoms of the slab by up to about 1.4 Å."}, "known_errors": ["Against 9 binding energies of H, O and small molecules on Ru, Rh and Ir, derived from measurements, the mean absolute error was 0.33 eV (29% of the mean size) in rev-vdW-DF2, 0.49 (43%) in r²SCAN+rVV10, 0.33 (29%) in optB88-vdW and 0.29 (25%) in RPBE. In rev-vdW-DF2, all of them were too strong. RPBE's error is mostly that of NH₃ and two alkanes, which it binds too weakly or not at all. In rev-vdW-DF2, 7 differences between them of over 0.2 eV (0.61 on average) were 25% off, and 100% had the right sign. So rev-vdW-DF2 missed our pass mark (0.2 eV and 25%, with differences under 50% off and 85% right in sign). Trends between faces are barely tested. No measured case had a halogen, a precursor or a large ligand, or was on Mo or a compound.", "That check is of clean faces. Among spectators only two values were checked, water's binding among O on Ru and CO's barrier to burning among O on Rh (with 0.44 of a layer, against the measured 0.5), and the mean absolute error was 0.18 eV (20% of the mean size) in rev-vdW-DF2, 0.33 (37%) in r²SCAN+rVV10, 0.18 (21%) in optB88-vdW and 0.27 (30%) in RPBE. These are too few for a pass.", "A lower arrangement may exist. A fragment that is no step's reactant has seldom had such a start.", "Of 161 random states and tops on covered faces, a search twice as long from another seed found one lower by over 0.1 eV for 29 (18%), by 1.12 eV at most, and only a higher one for 25. It found one for 1 of the 2 that had none.", "In 14 random cases with no spin in the narrower cells, VASP's r²SCAN+rVV10 gave the saddles' heights over their two ends within 0.008 eV of this program's on average (1.0% of their mean size), and 0.04 eV at worst."], "search": "The learned potential PET-MAD relaxed 56 starts, and then 48 changes to the lowest. The starts brought the free molecule down onto the layer or into a hole in it, or took its poses from the clean face, so a lower form may lie behind a barrier. One more had DFT's state on the clean face, held while the spectators settled. Some were set aside, as one of the slab's atoms left its site (8 starts); a spectator rose out of contact with the slab (5 starts); it broke up (4 starts); it bonded to a spectator (2 starts). Another learned potential relaxed the lowest again. DFT relaxed 6 of the proposed structures.", "reaction": "Si3H8(g) → Si3H8*", "its_energy_eV": {"covered": {"rev-vdW-DF2": -0.39, "r²SCAN+rVV10": -0.38, "optB88-vdW": -0.54, "RPBE": 0.25, "range": "0.79 eV, 203% of their mean size (0.16 eV without RPBE)", "signs": "differ, but only by RPBE's"}, "clean": {"rev-vdW-DF2": -1.15, "r²SCAN+rVV10": -1.23, "optB88-vdW": -1.01, "RPBE": -0.08}}, "rise_from_the_clean_face_eV": {"rev-vdW-DF2": 0.76, "r²SCAN+rVV10": 0.84, "optB88-vdW": 0.48, "RPBE": 0.33, "range": "0.51 eV, 85% of their mean size (0.36 eV without RPBE)", "signs": "agree"}, "entrance": {"about": "A rough estimate of what it costs to get through the layer. PET-MAD pressed the molecule through the layer onto the slab and lifted it off in several ways, and DFT relaxed only the highest point of the lowest one or two, with the height of its centre held and springs that keep its bonds from stretching far, which can raise it. A point whose layer then moved by over 0.8 Å is passed over, so the easiest way in may be lower. It lay 1.7 Å from the slab. That is no saddle, it includes any rearranging of the layer, and the factor has no entropy. In rev-vdW-DF2 it takes 0.6 eV/Å to hold it there, so it's on a steep slope, and the top lies elsewhere.", "above_the_free_molecule_eV": {"rev-vdW-DF2": 1.58, "r²SCAN+rVV10": 1.55, "optB88-vdW": 1.64, "RPBE": 3.53, "range": "1.98 eV, 95% of their mean size (0.09 eV without RPBE)", "signs": "agree"}, "°C": [200, 300, 400], "log10_Boltzmann_factor": {"rev-vdW-DF2": [-16.8, -13.9, -11.8], "r²SCAN+rVV10": [-16.5, -13.6, -11.6], "optB88-vdW": [-17.4, -14.4, -12.2], "RPBE": [-37.6, -31.0, -26.4], "range": [21.1, 17.4, 14.8], "range_without_RPBE": [0.9, 0.8, 0.6]}}, "in_rev-vdW-DF2": {"bonded": "it lies clear of the slab", "bonded_on_the_clean_face": "Si to 1 Si and 2 Ta; H to 1 Ta (×2)", "bonds_to_the_slab_Å": "none, and the nearest contact is 3.97 Å", "own_bonds_Å": {"Si1–H2": 1.5, "Si1–H3": 1.49, "Si1–H4": 1.49, "Si1–Si5": 2.35, "Si5–H6": 1.5, "Si5–H7": 1.5, "Si5–Si8": 2.35, "Si8–H9": 1.49, "Si8–H10": 1.49, "Si8–H11": 1.49}, "bader_charge_e": 0.02, "bader_charges_e": {"Si1": 1.94, "Si5": 1.26, "Si8": 1.95}, "work_function_eV": {"the_layer_alone": 5.46, "with_it": 5.47}, "wavenumbers_cm-1": "29 34 35 50 59 89 103 128 154 326 377 408 425 447 548 573 679 688 842 857 899 913 915 919 924 2127 2136 2140 2144 2151 2156 2158 2162", "to_the_nearest_spectators_Å": ["H7–Cl(l) 3.20", "H3–Cl(l) 3.28", "H7–Cl(l) 3.34"], "structure_Å": "Si1 0.00 0.00 4.14; H2 0.68 1.29 3.81; H3 0.31 -0.99 3.07; H4 0.55 -0.51 5.43; Si5 -2.32 0.25 4.35; H6 -2.63 1.21 5.46; H7 -2.90 0.83 3.09; Si8 -3.30 -1.83 4.81; H9 -2.69 -2.88 3.94; H10 -3.04 -2.19 6.23; H11 -4.78 -1.81 4.58; Cl(l) -3.46 3.26 1.09; Cl(l) 3.10 -2.29 1.92; Cl(l) -4.96 0.09 0.57"}, "notes": ["Si3H8* is bound differently on the clean face (Si to 1 Si and 2 Ta; H to 1 Ta (×2)), so the two faces' values are of unlike states."], "doubts": ["Some of these results are doubtful; see the notes after them."], "notes_on_the_results": {"doubts": ["Si3H8*, with the layer, moves an atom of the slab by about 1.41 Å, so it doesn't simply lie on the face as that was cut.", "In rev-vdW-DF2 1 of 6 starts of Si3H8* didn't stay as they were. The lowest of those became SiH3SiH2SiH2* + H*, 0.64 eV above the given state, which may be short-lived.", "On PET-MAD 15 of 56 starts of Si3H8* broke up, so it may split where it reaches the slab, as most of those starts put it in a ready hole in the layer. Its state is only the lowest that stayed whole.", "In rev-vdW-DF2 3 of 4 starts of Si3H8* on the clean face didn't stay as they were. The lowest of those became SiH3SiH2* + SiH2* + H*, 0.81 eV below the given state, which may be short-lived.", "On PET-MAD 12 of 48 starts of Si3H8* on the clean face broke up, so it may split as it lands. Its state is only the lowest that stayed whole.", "The layer itself may not last. In rev-vdW-DF2 a structure of it in which one of the slab's atoms left its site lay 0.32 eV lower, and was set aside."]}, "run_times": ["a search for a fragment's layers with the learned potential PET-MAD (108 atoms): 3,490 s on 16 vCPUs (AMD EPYC).", "anneals by molecular dynamics, and relaxations with a learned potential, and not DFT (101 atoms): 125 s on one shared H100.", "relaxations with a learned potential, and not DFT, 2 runs (101 to 112 atoms): 1 to 3 s each on one shared H100.", "rev-vdW-DF2 relaxation of a slab in our DFT code, 10 runs (101 to 112 atoms): 120 to 778 s each on 16 vCPUs (AMD EPYC).", "rev-vdW-DF2 single point on a slab in our DFT code, with a search for lower electronic states, 6 runs (101 to 112 atoms): 53 to 579 s each on 16 vCPUs (AMD EPYC).", "a search for a fragment's poses with the learned potential PET-MAD (98 atoms): 548 s on 16 vCPUs (AMD EPYC).", "a search for a fragment's poses among spectators with the learned potential PET-MAD (112 atoms): 1,061 s on 16 vCPUs (AMD EPYC).", "a search for spectators' places around a held fragment with the learned potential PET-MAD (112 atoms): 322 s on 16 vCPUs (AMD EPYC).", "r²SCAN+rVV10 single point on a slab in our DFT code, with a search for lower electronic states, 4 runs (101 to 112 atoms): 284 to 405 s each on 16 vCPUs (AMD EPYC).", "optB88-vdW single point on a slab in our DFT code, with a search for lower electronic states, 4 runs (101 to 112 atoms): 100 to 117 s each on 16 vCPUs (AMD EPYC).", "RPBE single point on a slab in our DFT code, with a search for lower electronic states, 4 runs (101 to 112 atoms): 56 to 104 s each on 16 vCPUs (AMD EPYC).", "rev-vdW-DF2 force constants of an adsorbate by finite differences in our DFT code, 2 runs (112 atoms): 960 to 1,108 s each on 16 vCPUs (AMD EPYC).", "rev-vdW-DF2 relaxation with a molecule's height held in our DFT code, with the learned potential PET-MAD choosing the steps, 2 runs (112 atoms): 235 to 242 s each on 16 vCPUs (AMD EPYC, Intel Xeon)."]}